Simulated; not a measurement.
{"formula": "AlVO4", "space_group": "C2/m", "property": "point defect", "of": {"defect": "interstitial Al"}, "method": {"name": "r²SCAN supercell at one k-point, searched from several starting structures in PBEsol, corrected for its size, and set against HSE06's band edges", "program": "VASP 6.6.1, with our DFT code for the band edges and the permittivity, and pydefect 0.10.1 for the correction"}, "notes": ["Charges from +3 to −1 were calculated, in a supercell of 96 atoms whose images lie 9.6 Å apart. There, at one mean-value k-point, away from Γ, VASP relaxed 14 defect structures with PBEsol, and then, with r²SCAN, the best at each charge that the defect held. A relaxation stops, often at its first step in the second functional, once it is predicted to gain under 4 meV more in the first or 8 meV in the second, and that gain is counted. One that runs out of steps may have up to 50 meV left. The size correction (after Kumagai and Oba) uses a static permittivity of 11 to 32 by axis.", "The remaining notes are on the crystal's structure and ground state.", "In our tests on thirteen oxides of pentavalent V, the gap in r²SCAN was from 13% narrower than the measured one to 30% wider, and more often wider."], "caution": "Some of these results are doubtful; see the notes after them.", "structure": {"cell": {"a": 11.665, "b": 3.601, "c": 6.372, "beta": 107.87}, "sites": [["Al", "4i", 0.2053, 0, 0.3179], ["V", "4i", 0.1012, 0, 0.7386], ["O", "4i", 0.0515, 0, 0.3465], ["O", "4i", 0.1405, 0, 0.0088], ["O", "4i", 0.2616, 0, 0.6476], ["O", "4i", 0.3667, 0, 0.3027]], "relaxed_in": "r²SCAN", "starting_structure": "a calculated one from the Alexandria database"}, "values": {"host_band_gap_eV": 3.87, "stable_charges": [3, 2, 1, 0], "transition_levels": [{"charges": "+3/+2", "above_valence_band_eV": 2.16, "below_conduction_band_eV": 1.71, "kind": "electron localised at the defect"}, {"charges": "+2/+1", "above_valence_band_eV": null, "below_conduction_band_eV": null}, {"charges": "+1/0", "above_valence_band_eV": 2.7, "below_conduction_band_eV": 1.17}], "formation_energy_with_fermi_level_at_valence_band_top_eV": {"+3": -3.86, "+2": -1.69, "+1": 0.99, "0": 3.69}, "formation_energy_with_fermi_level_in_mid_gap_eV": 1.95, "growth_for_these_energies": {"favours_the_defect": "most", "chemical_potentials_from_elements_at_0_K_eV": {"Al": -5.54}, "in_equilibrium_with": ["solid Al₂O₃ from the Materials Project", "solid V₆O₁₃ from the Materials Project"]}, "opposite_growth": {"chemical_potentials_from_elements_at_0_K_eV": {"Al": -6.76}, "in_equilibrium_with": ["O₂ gas at 1000 K and 1 bar", "solid V₂O₅ from our own calculations"], "adds_to_formation_energy_eV": 1.22}, "unpaired_electrons": {"+3": 0, "+2": 1, "+1": 2, "0": 1}, "capture_of_a_carrier": {"charge_before": 2, "captures": "hole", "zero_phonon_line_eV": 2.16, "relaxation_energy_eV": 0.71, "mean_phonon_energy_meV": 82, "huang_rhys_factor": 8.6, "classical_barrier_to_nonradiative_capture_eV": 0.75, "emission_peak_if_radiative_eV": 1.45, "emission_width_at_300_K_eV": 0.59}}, "ground_state": {"method": "r²SCAN", "program": "our DFT code", "energy_above_hull_meV_per_atom": 11, "magnetic_order": "none"}, "notes_on_the_results": {"notes": ["Aligned by the mean electrostatic potential, HSE06's valence-band top lies 0.72 eV below r²SCAN's, and its conduction-band bottom 0.48 eV above r²SCAN's, whose gap is 2.68 eV with the supercell's settings. Unless it is said below, a deep level stays put while those edges move, so its depth changes by that edge's shift.", "At the level (+3/+2) the electron is localised on a single V (one with 6 O neighbours). Its energy is taken from the orbital that it fills, in the distorted cell with that orbital empty, since r²SCAN would spread it out, and moves with the conduction-band bottom from r²SCAN to HSE06. The level (+2/+1) isn't settled, since if the localised electron comes out too deep, it comes out too near the conduction band. The crossing (+3/+1) doesn't depend on that, and lies 2.43 eV above the valence-band top.", "At a charge of +3, it has 6 O at 1.94 to 2.14 Å. At a charge of +1, with two unpaired electrons and 71% of the atoms' spin on four V, it has 4 O at 1.90 Å. At a charge of 0, with one unpaired electron and 80% of the atoms' spin on three V, it has 5 O at 1.88 to 2.03 Å. At a charge of +2 the defect has the localised electron. 79% of its orbital is on one V. The V's 6 bonds to O, of 1.76 to 2.23 Å, change by between −0.10 and +0.11 Å.", "From its element at 0 K, whatever else that would form, it costs 5.54 eV less.", "At a charge of +2 the defect can capture a hole from the valence-band top, which frees 2.16 eV. The atoms then move, by 2.4 amu^½ Å in mass-weighted distance, and give 0.71 eV to phonons, so the emission peaks at 1.45 eV. Of that relaxation, 0.30 eV is the correction for the cell's size, mostly for the ions' polarisation beyond it. The motion and its forces are only those within the cell. By the forces that set off that motion, the phonons' mean energy is 82 meV, and so the Huang–Rhys factor is 8.6. That makes the band 0.57 eV wide at half its height in the cold, and 0.59 eV at 300 K. The two states' parabolas cross 0.75 eV up, which is the classical barrier to capture without light. Any error in HSE06's gap passes into these energies. Stiff modes rule the phonons' mean energy, so the Huang–Rhys factor is a lower bound. The hole is taken from its band's edge, though by this method it first traps itself in this crystal, by 0.50 eV, which would lower the zero-phonon line by as much. In our tests in GaN, this method's emission peaks were 0.15 to 0.9 eV too low.", "By this method an electron also traps itself in the perfect crystal, by 0.48 eV, so no more than the rest of its depth binds it to the defect.", "These numbers aren't settled, and are only for information. Counted from the valence-band top, the runs put the level (+2/+1) at 2.69 eV.", "With the Fermi level at the valence-band top, the formation energy is 9.75 eV at a charge of −1. By these runs that charge is never stable, and in a larger cell the defect may not keep it.", "O₂ is taken as no richer than at 1000 K and 1 bar, and all else is at 0 K. With the Fermi level less than 1.29 eV above the valence-band top its energy is below zero, so it would form until it had pushed the Fermi level back.", "The charges +2 and +1 are stable by 0.26 eV at most, which is within this method's error, so they may not all be stable. Each charge's spin was chosen at a k-point that splits degenerate levels, and in PBEsol unless another came close there, so a higher one may be the true one. Only its likeliest places were calculated, so a lower one may have been missed. Only the nearest neighbours are listed, so longer bonds may be left out. In such a compound of V, HSE06's gap may be too wide as well as too narrow, and the levels' depths err with it. The edges' error also passes into the formation energies of charged states, and of those with a shallow or localised carrier.", "The remaining notes are on the crystal's structure and ground state.", "The crystal lies 11 meV per atom above another structure of this formula, one from the Materials Project in space group P-1."], "on_the_method": {"known_error": "This sort of defect wasn't checked systematically, but donors' levels deeper than 0.1 eV were 0.4 eV from measured ones on average, and anion vacancies' 0.6 eV; formation energies were 0.5 eV off for Schottky and Frenkel pairs, nearly all in halides, and a like calculation of neutral oxygen vacancies was 0.8 eV off."}}, "run_times": {"this_property": ["Our DFT code, r²SCAN single point (12 atoms, 80 k-points): 7 s on 4 vCPUs (Intel Xeon).", "Our DFT code, HSE06 single point with band energies (12 atoms, 80 k-points, bands at 8 k-points): 76 s on 16 vCPUs (Intel Xeon).", "Our DFT code, r²SCAN single point with band energies (12 atoms, 196 k-points, bands at 4 k-points): 13 s on 4 vCPUs (Intel Xeon).", "Our DFT code, r²SCAN DFPT Γ-point phonons, permittivity and Born charges with their ground state (12 atoms, 120 k-points, further k-points of its own for the field's response): 20 s on 16 vCPUs (AMD EPYC).", "pydefect, finite-size charge corrections, 20 runs: 2 to 9 s each on 4 vCPUs, summing to 66 s.", "Its runs, timed or not, include those on the perfect crystal, and any on an element, but not those behind its hull of competing phases."]}}